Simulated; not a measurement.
{"formula": "LaGaSi", "space_group": "Pmma", "property": "optical response and colour of a metal", "method": {"name": "r²SCAN", "program": "dft", "known_error": "In our tests on 21 metals, its reflectance near 633 nm missed the measured one by 4 percentage points in the median, but by 19 to 28 in copper, TiN and AuAl₂, and in an earlier test by 38 in VN."}, "notes": ["The spectrum is that of independent particles, without local fields or spin–orbit coupling. The free electrons' damping isn't calculated, but taken as 0.1 eV. The transitions between bands are smeared by 0.1 eV, and their lifetimes, which would smooth peaks and dips, are left out.", "A reflectance is a flat surface's at normal incidence, and the colour is that of its mirror reflection in daylight. They and ε are means over polarisations. The film is free-standing and has that mean ε, and the sunlight is AM1.5G. The sphere is far smaller than the wavelength, and a value for a range is a mean over photon energy. The dip is the lowest clear local minimum from 390 to 750 nm, and its place is only rough.", "r²SCAN misplaces the f levels of La, so the transitions from or to them are unreliable.", "The lowest plasmon is taken as the first energy at which ε₁ rises through zero with an ε₂ under 2, or under 5 if that zero is sharp. The strongest peak of energy loss can lie far higher. Over 8 eV ε₁ often grazes zero, so the plasmon can be many eV wide, and another zero could have counted. Its energy hasn't been tested against measurement."], "caution": "The crystal's structure or ground state is in some doubt; see the notes after the results.", "structure": {"cell": {"a": 4.241, "b": 4.457, "c": 7.159}, "sites": [["La", "2e", 0.25, 0, 0.2416], ["Ga", "2f", 0.25, 0.5, 0.584], ["Si", "2f", 0.25, 0.5, 0.9225]], "relaxed_in": "r²SCAN", "starting_structure": "a calculated one from the Alexandria database"}, "values": {"unscreened_plasma_energy_of_free_electrons_eV": 3.11, "least_unscreened_plasma_energy_over_polarisations_eV": 2.2, "polarisation_of_plasmon_and_onset": "along a", "lowest_plasmon_eV": 13.34, "interband_onset_eV": null, "reflectance_percent": {"450 nm": 43, "550 nm": 51, "633 nm": 56, "650 nm": 57}, "permittivity_at_633_nm": {"ε1": -2.2, "ε2": 19}, "dip_in_reflectance": {"wavelength_nm": 480, "reflectance_percent": 43}, "interband_ε2": {"0.5 eV": 48, "0.75 eV": 38, "1 eV": 32, "1.25 eV": 33, "1.5 eV": 30, "2 eV": 19, "3 eV": 15, "5 eV": 7.8}, "plasmonic_quality_−ε1/ε2_at_633_nm": 0.11, "colour_CIELAB": {"L*": 77, "a*": 3, "b*": 8, "C*": 8}, "sunlight_absorbed_by_an_opaque_piece_percent": 44, "daylight_through_a_10_nm_film_percent": 29, "width_of_hyperbolic_range_eV": 0.0, "absorption_of_a_small_sphere_in_water_um2_per_um3": {"400 to 700 nm": 16, "700 to 1350 nm": 4.7}, "mean_interband_ε2_from_800_to_2500_nm": 35}, "ground_state": {"method": "r²SCAN", "program": "dft", "energy_above_hull_meV_per_atom": 13, "magnetic_order": "none"}, "notes_on_the_results": {"notes": ["The free electrons' plasma energy is 3.11 eV (4.0 along a, 2.2 along b and 2.9 along c). The plasmon is given for light polarised along a, where the crystal conducts best. That polarisation's ε₁ first rises through zero at 2.79 eV, but with an ε₂ of 14 that is too damped to count as a plasmon. The lowest zero that is sharp, or has little loss, is the plasmon at 13.34 eV.", "For light polarised along a, the ε₂ of the transitions between bands is already over 1 at 0.3 eV, the lowest energy that is looked at, so no onset is given. A clear window, in which it stays under 1 just above the plasmon, is looked for only where the plasmon lies under 5 eV.", "At 633 nm, by axis, ε is −2.3 + 22i along a, −4.5 + 12i along b and 0.14 + 23i along c. Depending on the polarisation, it reflects 57% along a, 55% along b and 56% along c, a contrast of 3 points by the unrounded values.", "The absorption of a small sphere of it in water has no strong, clear peak between 0.5 and 5 eV, but rises to 65 μm² per μm³ by 5 eV. The sphere's plasmon needs ε₁ near −3.5 and a small ε₂.", "From 0.32 eV to 1.96 eV, ε₁ is negative for one polarisation and positive for another, and that is the widest of several such stretches. But to count as hyperbolic it has to be larger in size than ε₂ in both, and no such range is 0.05 eV wide. Within that stretch it comes nearest at 0.68 eV, where ε is −27 + 43i along a, 12 + 39i along b and 8.3 + 44i along c.", "The remaining notes are on the crystal's structure and ground state.", "The crystal lies 13 meV per atom above another structure of this formula, one from the Materials Project in space group I4_1md."]}, "run_times": {"this_property": ["r²SCAN single point with independent-particle optics (6 atoms, 400 k-points, 100-point k-mesh for the optics, 92 bands, k·p interpolation between the k-points): 85 s on 4 vCPUs (Intel Xeon)."]}}